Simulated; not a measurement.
{"formula": "C5H7Cl3O", "space_group": "P2_1/c", "property": "electric field gradients and quadrupole couplings", "method": {"name": "r²SCAN+rVV10", "program": "dft", "known_error": "In our tests on 74 crystals, 83 quadrupole couplings of various elements lay typically 10% from the measured ones, and within 25% four times in five, though small ones can be far off."}, "notes": ["The gradients are for atoms at rest. Vzz is the tensor's principal value of largest size. A coupling is the size of eQVzz/h, for the isotope's tabulated quadrupole moment Q (Stone, IAEA, INDC(NDS)-0833, 2021). A site's number counts its element's sites in the structure's order.", "Our tests had no ²H. Where water or a CH₃, NH₃ or NH₄ group turns, a measured coupling is an average, and can be far smaller.", "The remaining notes are on the crystal's structure and ground state.", "In a crystal of molecules, the gap in r²SCAN+rVV10 was typically 35 to 45% narrower than by G₀W₀ in our tests."], "structure": {"cell": {"a": 6.49, "b": 7.942, "c": 15.079, "beta": 103.04}, "sites": [["C", "4e", 0.0032, 0.0069, 0.1533], ["C", "4e", 0.1165, 0.1628, 0.8495], ["C", "4e", 0.1551, 0.5552, 0.4331], ["C", "4e", 0.297, 0.0944, 0.9268], ["C", "4e", 0.3964, 0.5515, 0.1209], ["H", "4e", -0.0136, 0.0871, 0.2102], ["H", "4e", 0.0326, 0.2667, 0.8724], ["H", "4e", 0.1637, 0.1968, 0.787], ["H", "4e", 0.1691, 0.0053, 0.1495], ["H", "4e", 0.3463, 0.1692, 0.9887], ["H", "4e", 0.365, 0.6488, 0.069], ["H", "4e", 0.4381, 0.0562, 0.9034], ["O", "4e", 0.1587, 0.6646, 0.4892], ["Cl", "4e", 0.1835, 0.0925, 0.5977], ["Cl", "4e", 0.3636, 0.5507, 0.8846], ["Cl", "4e", 0.4178, 0.652, 0.2278]], "relaxed_in": "r²SCAN+rVV10", "starting_structure": "a measured one from the Crystallography Open Database"}, "values": {"sites": {"C1": {"Vzz_1e21_V_per_m2": 0.73, "asymmetry": 0.47}, "C2": {"Vzz_1e21_V_per_m2": -1.16, "asymmetry": 0.57}, "C3": {"Vzz_1e21_V_per_m2": 5.65, "asymmetry": 0.16}, "C4": {"Vzz_1e21_V_per_m2": 0.65, "asymmetry": 0.44}, "C5": {"Vzz_1e21_V_per_m2": -4.38, "asymmetry": 0.06}, "H1": {"Vzz_1e21_V_per_m2": 2.77, "asymmetry": 0.01, "isotope": "2H", "quadrupole_coupling_size_MHz": 0.191, "highest_NQR_line_MHz": 0.144}, "H2": {"Vzz_1e21_V_per_m2": 2.83, "asymmetry": 0.0, "isotope": "2H", "quadrupole_coupling_size_MHz": 0.195, "highest_NQR_line_MHz": 0.147}, "H3": {"Vzz_1e21_V_per_m2": 2.83, "asymmetry": 0.01, "isotope": "2H", "quadrupole_coupling_size_MHz": 0.195, "highest_NQR_line_MHz": 0.147}, "H4": {"Vzz_1e21_V_per_m2": 2.81, "asymmetry": 0.02, "isotope": "2H", "quadrupole_coupling_size_MHz": 0.194, "highest_NQR_line_MHz": 0.147}, "H5": {"Vzz_1e21_V_per_m2": 2.78, "asymmetry": 0.02, "isotope": "2H", "quadrupole_coupling_size_MHz": 0.192, "highest_NQR_line_MHz": 0.145}, "H6": {"Vzz_1e21_V_per_m2": 2.53, "asymmetry": 0.01, "isotope": "2H", "quadrupole_coupling_size_MHz": 0.175, "highest_NQR_line_MHz": 0.131}, "H7": {"Vzz_1e21_V_per_m2": 2.76, "asymmetry": 0.01, "isotope": "2H", "quadrupole_coupling_size_MHz": 0.191, "highest_NQR_line_MHz": 0.144}, "O": {"Vzz_1e21_V_per_m2": -15.9, "asymmetry": 0.3, "isotope": "17O", "quadrupole_coupling_size_MHz": 9.84, "highest_NQR_line_MHz": 2.9}, "Cl1": {"Vzz_1e21_V_per_m2": 38.5, "asymmetry": 0.04, "Vzz_axis": "towards a neighbouring C", "isotope": "35Cl", "quadrupole_coupling_size_MHz": 76.1, "highest_NQR_line_MHz": 38.1}, "Cl2": {"Vzz_1e21_V_per_m2": 37.9, "asymmetry": 0.01, "Vzz_axis": "towards a neighbouring C", "isotope": "35Cl", "quadrupole_coupling_size_MHz": 74.8, "highest_NQR_line_MHz": 37.4}, "Cl3": {"Vzz_1e21_V_per_m2": 37.8, "asymmetry": 0.01, "Vzz_axis": "towards a neighbouring C", "isotope": "35Cl", "quadrupole_coupling_size_MHz": 74.7, "highest_NQR_line_MHz": 37.4}}}, "ground_state": {"method": "r²SCAN+rVV10", "program": "dft", "energy_above_hull_meV_per_atom": 261, "magnetic_order": "none"}, "notes_on_the_results": {"notes": ["By Löwdin's projections, Cl1's p orbital along the axis of Vzz holds 1.22 electrons, and the two across it 1.94 each on average; Cl2's p orbital along the axis of Vzz holds 1.24 electrons, and the two across it 1.94 each on average; Cl3's p orbital along the axis of Vzz holds 1.24 electrons, and the two across it 1.94 each on average. These counts move charge from anions to cations, so they compare only between sites with like neighbours, and to about 0.03 electron. In our tests such counts followed large changes of a gradient, but not always those of about 10%.", "The remaining notes are on the crystal's structure and ground state.", "Its volume ends 9% smaller than in the measured structure from which it began. The calculation leaves out thermal and zero-point expansion."]}, "run_times": {"this_property": ["r²SCAN+rVV10 single point with electric field gradients (64 atoms, 60 k-points): 43 s on 16 vCPUs (Intel Xeon).", "r²SCAN+rVV10 single point (64 atoms, 60 k-points): 66 s on 16 vCPUs (Intel Xeon).", "Together these used 29 vCPU-minutes."]}}